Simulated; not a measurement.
{"material": "A free film of tetragonal (P4₂/nmc) ZrO2 with (101) faces, 5 layers of cations thick, at its crystal's own lattice, with 3 × (HCl taken up) on each face of the cell", "series": ["A free film of tetragonal (P4₂/nmc) ZrO2 with (101) faces, 5 layers of cations thick, at its crystal's own lattice, with both faces ended alike. What changes is the ending.", "A free film of a compound in the phase tetragonal (P4₂/nmc) with (101) faces, 5 layers of cations thick, at its crystal's own lattice, with 3 × (HCl taken up) on each face of the cell. What changes is the compound.", "A free film of ZrO2 with faces that come from the fluorite cube's {111}, 5 layers of cations thick, at its crystal's own lattice, with 3 × (HCl taken up) on each face of the cell. What changes is the phase and its face.", "A free film of tetragonal (P4₂/nmc) ZrO2 with (101) faces, 5 layers of cations thick, at its crystal's own lattice, with n × (HCl taken up) on each face of the cell. What changes is the number n."], "method": "Plane-wave PAW DFT in VASP 6.6.1, with static nuclei and a 600 eV cutoff, on a neutral periodic film of Zr20O40Cl6H6 with 14 Å of vacuum and a dipole correction. It was cut from the crystal's r²SCAN+rVV10 structure (indexed on a cell of 3.595, 3.595 and 5.204 Å at 90.0°, 90.0° and 90.0°), with a face of 7.189 × 7.275 Å at 60.4°. Energies are on a 1×2 k-mesh that is shifted off Γ. Levels are on a 2×2 one with Γ, which can miss a band's edge, and so are HSE06's energies, as differences from r²SCAN+rVV10's. One-shot HSE06 is HSE06's energy and levels on r²SCAN+rVV10's orbitals, without self-consistency. There is no vibrational energy, substrate or electrode. The learned potential PET-MAD, with an electrostatic term of ours, relaxed 1242 arrangements of a face on 3 cuts of the crystal, with the inside held, and then 79 whole films. It also relaxed 29 starts made from the forms that like films take at another thickness or strain, in a smaller cell or in a like compound. With steps from PET-MAD, r²SCAN+rVV10 relaxed 6 structures, and this is the lowest that keeps the phase. The others ended +0.06, +0.14, +0.15, +0.19 and +0.20 eV from it. No larger cell was searched, and no other phase unless this film or a like one fell into it. Every atom was free, with no symmetry. The other functionals' values are single points on that structure and on its crystal's. By our own marks, a film keeps its phase if at most a twentieth of its middle layers' bonds break, as few are new, and as vectors they lie within 0.3 Å of the crystal's on average, and keep 40% of the differences between their lengths. A bond that moves by over 1.2 Å counts as broken.", "known_errors": ["We have no measured energy for this sort of ending.", "The crystals' ionisation energies in HSE06, one-shot or self-consistent, against 9 from photoemission on oxides and GaN: 7% off on average (our mark is 10%), and 3 are too large in size; the changes between them are 71% off (mark 50%), and 24 of 27 go the right way. This missed our marks.", "A search with twice the effort, from another seed, found a lower form, by over 0.02 J/m², in 3 of 34 films with an ending or moved ions that keep their phase. The largest gain was 0.09 J/m², or 8% of their mean surface energy.", "The records give the forms so found, but a film with no such start may have missed as much.", "With hydrogen on the faces, the levels depend on which of several nearly tied arrangements is lowest. In 33 of our first 94 watered films with several forms, those within 0.1 eV of each other differed by over 0.5 eV in the vacuum's step, and by up to 1.9 eV, or 30% of an ionisation energy.", "In PBEsol, Quantum ESPRESSO's energies for each area differ from VASP's by 1.1% on average, in 82 of our bare films.", "On average over the 319 of our bare ZrO2 films that had both, one-shot HSE06 differs from self-consistent HSE06 by 0.2% in the energy for each area, +0.05 eV (+0.6%) in the ionisation energy and +0.12 eV (+2.4%) in the gap."], "thickness_at_the_crystal's_density_nm": 1.48, "r²SCAN+rVV10_phase": "Of the 64 bonds that its middle has as cut, it has broken 0, and it has made 0 new. As vectors they lie 0.10 Å from the crystal's, and have 114% of the differences between their lengths. The coordination there is 6.3. So it keeps its phase.", "energies": {"about": "The film's energy over that of its crystal and the gases, for the area of its two faces, so it's their mean. The cell takes up 6 HCl, as free molecules at 0 K.", "surface_energy_J_per_m2": {"r²SCAN+rVV10": -0.142, "r²SCAN": -0.189, "PBEsol": -0.199, "LDA": -0.31, "one-shot HSE06": -0.145}, "the_compound's_usual_phase": "monoclinic (P2₁/c)", "the_film's_energy_over_that_phase's_crystal_and_the_gases_meV_per_cation": {"r²SCAN+rVV10": 20.7, "r²SCAN": 26.2, "PBEsol": 22.3, "LDA": -33.3, "one-shot HSE06": 55.6}, "its_own_crystal's_part_of_that_meV_per_cation": {"r²SCAN+rVV10": 60.9, "r²SCAN": 79.8, "PBEsol": 78.7, "LDA": 54.7, "one-shot HSE06": 96.6}, "coverage": "6.60 × (HCl taken up) per nm²", "energy_of_the_change_from_the_bare_film_eV": {"for": "each (HCl taken up)", "r²SCAN+rVV10": -1.516, "r²SCAN": -1.35, "PBEsol": -1.315, "LDA": -1.628, "one-shot HSE06": -1.234, "methods_agree_on_the_sign": "yes"}}, "r²SCAN+rVV10_stress": {"about": "The film's stress beyond its crystal's, as the mean of its two faces. It's positive where a face would shrink, and x is along the cell's first axis.", "surface_stress_N_per_m": {"xx": -1.01, "yy": 1.12, "xy": -0.34}}, "levels_eV": {"the_top's_vacuum_over_the_bottom's": {"r²SCAN+rVV10": 0.0, "r²SCAN": 0.0, "PBEsol": 0.0, "LDA": 0.0}, "about_the_edges": "Against the vacuum beside each face. The film's own edges are its last filled and first empty levels, wherever in the film they lie. The crystal's edges are those of the bulk, placed by the mean potential at the middle layers' cations, so they leave out surface states and confinement.", "the_film's_own_edges": {"r²SCAN+rVV10": {"top": {"ionisation_energy": 7.64, "electron_affinity": 3.74}, "bottom": {"ionisation_energy": 7.64, "electron_affinity": 3.74}, "gap": 3.9}, "one-shot HSE06": {"top": {"ionisation_energy": 8.27, "electron_affinity": 3.25}, "bottom": {"ionisation_energy": 8.27, "electron_affinity": 3.25}, "gap": 5.02}}, "the_crystal's_edges": {"r²SCAN+rVV10": {"top": {"ionisation_energy": 8.47, "electron_affinity": 3.88}, "bottom": {"ionisation_energy": 8.46, "electron_affinity": 3.88}, "gap": 4.59}, "one-shot HSE06": {"top": {"ionisation_energy": 9.18, "electron_affinity": 3.39}, "bottom": {"ionisation_energy": 9.18, "electron_affinity": 3.39}, "gap": 5.79}}, "change_in_the_crystal's_ionisation_energy_from_the_bare_film_as_the_faces'_mean": {"r²SCAN+rVV10": 0.88, "one-shot HSE06": 0.88, "methods_agree_on_the_sign": "yes"}}, "r²SCAN+rVV10_structure": {"about": "Coordinations are Hoppe's effective ones, with their weighted bond lengths. An anion's charge is Bader's, with its hydrogens'. A face's anions are those down to 1.2 Å under its outer layer of cations.", "space_group_within_0.05_A": "P-1", "its_cut_leaves_two_like_faces": true, "the_crystal": {"coordination": 6.7, "bond_A": 2.156, "bader_charge_e": 2.69, "anions": ["8 O on 4 cations at 2.23 Å, -1.34 e"]}, "layers_of_cations_from_the_top": {"coordination": [5.9, 6.2, 6.3, 6.2, 5.9], "bond_A": [2.173, 2.141, 2.143, 2.141, 2.173], "bader_charge_e": [2.64, 2.68, 2.68, 2.68, 2.64]}, "spacings_between_them_A": [3.055, 3.002, 3.002, 3.056], "their_changes_from_the_crystal's_percent": [3.3, 1.5, 1.5, 3.3], "each_face's_anions_and_any_foreign_ones_inside": {"top": ["2 Cl on 1 cation at 2.50 Å, -0.66 e", "1 Cl on 2 cations at 2.67 Å, -0.69 e", "3 O on 3 cations at 2.11 Å, -1.30 e", "3 O on 4 cations at 2.26 Å, -1.34 e", "1 OH on 3 cations at 2.28 Å, -0.69 e", "1 OH2 on 1 cation at 2.31 Å, -0.00 e"], "bottom": ["2 Cl on 1 cation at 2.50 Å, -0.66 e", "1 Cl on 2 cations at 2.67 Å, -0.69 e", "3 O on 3 cations at 2.11 Å, -1.30 e", "3 O on 4 cations at 2.26 Å, -1.34 e", "1 OH on 3 cations at 2.28 Å, -0.69 e", "1 OH2 on 1 cation at 2.31 Å, -0.00 e"]}, "cell_A": [[7.189, 0.0, 0.0], [3.595, 6.325, 0.0], [0.0, 0.0, 31.5]], "fractional_positions": {"Cl": "0.8451 0.3625 0.7780; 0.2959 0.3753 0.7721; 0.4075 0.7289 0.7458; 0.0155 0.9268 0.2542; 0.1265 0.2805 0.2278; 0.5776 0.2924 0.2220", "H": "0.8034 0.0948 0.7732; 0.5874 0.0986 0.7722; 0.9327 0.6586 0.7516; 0.4899 0.9965 0.2483; 0.8347 0.5567 0.2278; 0.6187 0.5603 0.2268", "O": "0.7377 0.0117 0.7635; 0.9262 0.6526 0.7209; 0.9559 0.0929 0.7033; 0.4497 0.0960 0.6982; 0.5806 0.3480 0.6791; 0.0778 0.3248 0.6702; 0.1516 0.7324 0.6637; 0.6284 0.7222 0.6633; 0.7673 0.9779 0.6267; 0.2656 0.9710 0.6205; 0.3062 0.3923 0.6154; 0.7969 0.3982 0.6088; 0.9377 0.6306 0.5790; 0.4315 0.6273 0.5759; 0.4855 0.0493 0.5669; 0.9690 0.0482 0.5655; 0.1102 0.2889 0.5293; 0.6034 0.2865 0.5277; 0.6461 0.7110 0.5193; 0.1421 0.7110 0.5173; 0.2798 0.9443 0.4827; 0.7758 0.9441 0.4807; 0.8191 0.3686 0.4722; 0.3122 0.3664 0.4707; 0.4533 0.6072 0.4344; 0.9371 0.6058 0.4330; 0.9904 0.0278 0.4240; 0.4844 0.0247 0.4210; 0.6250 0.2572 0.3911; 0.1159 0.2628 0.3846; 0.1568 0.6842 0.3795; 0.6551 0.6775 0.3733; 0.7940 0.9330 0.3366; 0.2708 0.9228 0.3362; 0.3441 0.3304 0.3297; 0.8415 0.3074 0.3209; 0.9722 0.5594 0.3017; 0.4662 0.5623 0.2967; 0.4961 0.0026 0.2790; 0.6843 0.6435 0.2365", "Zr": "0.7854 0.4380 0.7008; 0.2726 0.4360 0.6935; 0.7704 0.9603 0.6909; 0.2631 0.9686 0.6839; 0.6214 0.7500 0.5979; 0.1210 0.7600 0.5974; 0.1119 0.2755 0.5934; 0.6166 0.2626 0.5924; 0.4644 0.0735 0.5023; 0.9633 0.0705 0.5006; 0.4585 0.5846 0.4994; 0.9575 0.5817 0.4977; 0.8054 0.3926 0.4075; 0.3099 0.3798 0.4065; 0.3009 0.8954 0.4026; 0.8006 0.9051 0.4021; 0.1589 0.6866 0.3160; 0.6515 0.6951 0.3090; 0.1494 0.2193 0.3064; 0.6367 0.2172 0.2992"}}, "run_times": ["a crystal's r²SCAN+rVV10 relaxation in VASP, with steps from PET-MAD, 2 runs (12 atoms): 274 to 305 s each on 16 vCPUs (AMD EPYC).", "a search of the faces with the learned potential PET-MAD, 7 runs (60 to 72 atoms): 182 to 651 s each on 16 vCPUs (AMD EPYC, Intel Xeon).", "a film's r²SCAN+rVV10 relaxation in VASP, with steps from PET-MAD, 10 runs (60 to 72 atoms): 443 to 2,608 s each on 16 vCPUs (AMD EPYC, Intel Xeon).", "relaxations with the learned potential PET-MAD, 8 runs (60 to 72 atoms): 53 to 190 s each on 8 vCPUs (AMD EPYC, Intel Xeon).", "a film's single points in VASP, in r²SCAN+rVV10, r²SCAN, PBEsol and the LDA, with Bader's charges by critic2, 2 runs (60 to 72 atoms): 1,473 to 2,382 s each on 16 vCPUs (AMD EPYC, Intel Xeon).", "a film's one-shot HSE06 single point in VASP, after one in r²SCAN+rVV10 (72 atoms): 1,632 s on 32 vCPUs (Intel Xeon).", "a crystal's single points in VASP, in r²SCAN+rVV10, r²SCAN, PBEsol and the LDA, with Bader's charges by critic2 (12 atoms): 263 s on 8 vCPUs (AMD EPYC).", "a crystal's one-shot HSE06 single point in VASP, after one in r²SCAN+rVV10, 3 runs (12 atoms): 183 to 312 s each on 8 vCPUs (AMD EPYC).", "a crystal's single points in VASP, in r²SCAN+rVV10, r²SCAN, PBEsol and the LDA, with Bader's charges by critic2, 2 runs (12 atoms): 155 to 179 s each on 16 vCPUs (AMD EPYC).", "a film's one-shot HSE06 single point in VASP, after one in r²SCAN+rVV10 (60 atoms): 1,284 s on 16 vCPUs (AMD EPYC).", "a molecule's r²SCAN+rVV10 relaxation in VASP, and its single points in the other functionals (2 atoms): 239 s on 16 vCPUs (AMD EPYC)."]}